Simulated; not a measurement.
{"formula": "Y8Ge3CTe4", "space_group": "R-3m", "property": "electric field gradients and quadrupole couplings", "method": {"name": "r²SCAN+rVV10", "program": "dft", "known_error": "In our tests on 74 crystals, 83 quadrupole couplings of various elements lay typically 10% from the measured ones, and within 25% four times in five, though small ones can be far off."}, "notes": ["The gradients are for atoms at rest. Vzz is the tensor's principal value of largest size. A coupling is the size of eQVzz/h, for the isotope's tabulated quadrupole moment Q (Stone, IAEA, INDC(NDS)-0833, 2021). A site's number counts its element's sites in the structure's order.", "Spin–orbit coupling is left out, which can move the gradients at and beside Te. In our tests it moved some heavy elements' by next to nothing, and Bi's in Bi₂Se₃ by over half."], "caution": "Some of these results are doubtful; see the notes after them.", "structure": {"cell": {"a": 8.273, "c": 21.134}, "sites": [["Y", "6c", 0, 0, 0.2407], ["Y", "18h", 0.1559, 0.8441, 0.5687], ["Ge", "9d", 0.5, 0, 0.5], ["C", "3b", 0, 0, 0.5], ["Te", "3a", 0, 0, 0], ["Te", "9e", 0.5, 0, 0]], "relaxed_in": "r²SCAN+rVV10", "starting_structure": "a calculated one from the Alexandria database"}, "values": {"sites": {"Y1": {"Vzz_1e21_V_per_m2": 0.26, "asymmetry": 0.0}, "Y2": {"Vzz_1e21_V_per_m2": 0.83, "asymmetry": 0.09}, "Ge": {"Vzz_1e21_V_per_m2": 1.8, "asymmetry": 0.69, "Vzz_axis": "towards a neighbouring Y", "isotope": "73Ge", "quadrupole_coupling_size_MHz": 8.53, "highest_NQR_line_MHz": 1.37}, "C": {"Vzz_1e21_V_per_m2": 0.33, "asymmetry": 0.0}, "Te1": {"Vzz_1e21_V_per_m2": 0.44, "asymmetry": 0.0}, "Te2": {"Vzz_1e21_V_per_m2": -5.48, "asymmetry": 0.66}}}, "ground_state": {"method": "r²SCAN+rVV10", "program": "dft", "energy_above_hull_meV_per_atom": 42, "magnetic_order": "none"}, "notes_on_the_results": {"notes": ["By Löwdin's projections, Ge's p orbital along the axis of Vzz holds 1.11 electrons, and the two across it 1.16 each on average. These counts move charge from anions to cations, so they compare only between sites with like neighbours, and to about 0.03 electron. In our tests an imbalance of under 0.2 electron followed the gradient poorly.", "At Y1, Y2, C, Te1 and Te2, a coarser mesh of k-points may change the gradient by up to a quarter, or by 0.04 × 10²¹ V/m² where it is small.", "The remaining notes are on the crystal's structure and ground state.", "The ground state's bands, in r²SCAN+rVV10, touch or overlap only slightly, and that functional can close a real gap."]}, "run_times": {"this_property": ["r²SCAN+rVV10 single point with electric field gradients, 2 runs (16 atoms): 12 s (6×6×6 k-mesh) and 13 s (448 k-points) on 16 vCPUs (AMD EPYC).", "r²SCAN+rVV10 single point (16 atoms, 8×8×8 k-mesh): 79 s on 16 vCPUs (Intel Xeon).", "Together these used 28 vCPU-minutes."]}}